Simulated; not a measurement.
{"formula": "NbIrSe4", "space_group": "Cm", "property": "one free layer's structure and bands, and the energy to peel it off the crystal", "method": {"name": "r²SCAN+rVV10, with HSE06 for the gap that is marked so", "program": "dft", "known_error": "In our tests its exfoliation energies lay within the wide scatter of measurements for three crystals and 35% under the one measurement for a fourth, the gaps of 11 monolayers were on average a fifth narrower than tunnelling spectra give on a substrate (which itself narrows them), and the ionisation energies of three dichalcogenides were within 0.15 eV of the usual values on a substrate, so that with the narrow gaps their affinities came out 0.4 to 0.6 eV too large, while wide-gap BN's ionisation energy was 1.5 eV too small. Those tests were all without HSE06."}, "notes": ["X lies along the layer's a, and Y along its b.", "The layer is polar, so its ionisation energies and affinities are for its lower face and then its upper one, by the heights in its structure.", "The layer's other figures leave out spin–orbit coupling.", "The shortest contact between the crystal's layers is Se–Se.", "The layer was relaxed with about 14 Å of vacuum between its images, keeping its symmetry, and wasn't tested for distortions or unstable vibrations. Its cell is converged to about 0.3% by its stress, with any steps made between relaxations in fixed cells.", "The space group and the ground state are the bulk crystal's, as are the sizes of the errors in the later notes, though their warnings about the method hold for the layer too."], "caution": "The crystal's structure or ground state is in some doubt; see the notes after the results.", "values": {"exfoliation_energy_meV_per_Å2": 22.4, "exfoliation_energy_meV_per_atom": 79, "layer_band_gap_eV": 0.65, "layer_gap_is_direct": null, "layer_least_direct_gap_eV": 0.75, "layer_least_direct_gap_at": "Γ", "layer_band_gap_hse06_eV": 1.01, "layer_band_gap_with_spin_orbit_eV": 0.52, "layer_ionisation_energy_eV": [5.59, 5.65], "layer_electron_affinity_eV": [4.94, 5.0], "layer_step_in_vacuum_level_eV": 0.06, "layer_magnetic_order": "none", "layer_thickness_between_outermost_nuclei_Å": 3.51, "layer_strain_when_freed_percent": -0.2, "layer_spacing_in_the_crystal_Å": 6.22, "shortest_contact_between_layers_Å": 3.59}, "structure": {"free_layer": {"layer_group_in_its_standard_setting": "pm11", "cell": {"a": 3.59, "b": 5.859, "gamma": 90.0}, "columns": ["element", "x", "y", "height_Å"], "atoms": [["Ir", 0.0, 0.0557, 0.083], ["Nb", 0.5, 0.66, -0.037], ["Se", 0.0, 0.7616, -1.754], ["Se", 0.5, 0.2462, -1.25], ["Se", 0.0, 0.4263, 1.39], ["Se", 0.5, 0.9447, 1.754]], "relaxed_in": "r²SCAN+rVV10"}, "bulk_crystal": {"cell": {"a": 13.208, "b": 3.598, "c": 5.873, "beta": 109.68}, "sites": [["Ir", "2a", 0, 0, 0], ["Nb", "2a", 0.49, 0, 0.5967], ["Se", "2a", 0.1034, 0, 0.4494], ["Se", "2a", 0.3927, 0, 0.1084], ["Se", "2a", 0.6344, 0, 0.9905], ["Se", "2a", 0.8526, 0, 0.5953]], "relaxed_in": "r²SCAN+rVV10", "starting_structure": "a calculated one from the Alexandria database"}}, "ground_state": {"method": "r²SCAN+rVV10", "program": "dft", "energy_above_hull_meV_per_atom": 10, "magnetic_order": "none"}, "notes_on_the_results": {"notes": ["The layer's gap comes out indirect, with its valence top at a point near Γ and its conduction bottom at Y, but by under 0.1 eV, too little for the method to settle.", "In HSE06, by the DFT code, at the same positions and without spin–orbit coupling or a dipole correction, the layer's gap is 1.01 eV, indirect by 0.11 eV. The crystal's gap in HSE06 is 0.69 eV.", "In the DFT code's r²SCAN+rVV10, with no dipole correction, the layer's gap is 0.52 eV with spin–orbit coupling and 0.65 eV without.", "The remaining notes are on the crystal's structure and ground state.", "The crystal lies 10 meV per atom above another structure of this formula, one built by analogy with a form of NbIrTe₄, in space group Pmn2_1.", "In r²SCAN+rVV10, a gap as narrow as this crystal's is often half the real one, or less."]}, "run_times": {"this_property": ["r²SCAN+rVV10 single point, 10 runs (6 atoms): from 12 s (30 k-points) to 34 s (324 k-points) on 4 vCPUs, summing to 4.3 min.", "r²SCAN+rVV10 single point (6 atoms, 324 k-points): 9 s on 16 vCPUs (AMD EPYC).", "r²SCAN+rVV10 relaxation in a fixed cell, 4 runs (6 atoms, 54 k-points, cell with vacuum, 5 steps): 10 s each on 16 vCPUs (AMD EPYC), summing to 40 s.", "r²SCAN+rVV10 single point with band energies, 2 runs (6 atoms, 54 k-points, bands at 114 k-points, cell with vacuum): 11 s each on 16 vCPUs (AMD EPYC).", "r²SCAN+rVV10 single point with band energies, 6 runs (6 atoms, 54 k-points, cell with vacuum): from 15 s (bands at 25 k-points) to 23 s (bands at 21 k-points) on 4 vCPUs, summing to 1.9 min.", "HSE06 single point with band energies (6 atoms, 70 k-points, bands at 5 k-points): 32 s on 32 vCPUs (AMD EPYC).", "HSE06 single point with band energies (6 atoms, 135 k-points, bands at 6 k-points): 29 s on 16 vCPUs (AMD EPYC).", "HSE06 single point (6 atoms, 70 k-points): 24 s on 32 vCPUs (AMD EPYC).", "HSE06 single point (6 atoms, 135 k-points): 23 s on 16 vCPUs (AMD EPYC).", "r²SCAN+rVV10+SOC single point with band energies, 2 runs (6 atoms, 30 k-points): 15 s (bands at 16 k-points) and 26 s (with a search for the band edges over many further k-points) on 16 vCPUs (AMD EPYC).", "Together these used 99 vCPU-minutes."]}}